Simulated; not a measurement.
{"formula": "CaGe2O5", "space_group": "P-1", "property": "point defect", "of": {"defect": "Tb on Ca's site"}, "method": {"name": "r²SCAN supercell at one k-point, searched from several starting structures in PBEsol, corrected for its size, and set against HSE06's band edges, with the 4f electrons of Tb held in the core, as many as Tb³⁺ has", "program": "VASP 6.6.1, with our DFT code for the band edges and the permittivity, and pydefect 0.10.1 for the correction", "known_error": "This sort of defect wasn't checked systematically, but donors' levels deeper than 0.1 eV were 0.4 eV from measured ones on average, and anion vacancies' 0.6 eV; any level at which the 4f shell of Tb gains or loses an electron is missing, and so is any charge that needs one; formation energies were 0.5 eV off for Schottky and Frenkel pairs, nearly all in halides, and a like calculation of neutral oxygen vacancies was 0.8 eV off."}, "notes": ["Charges from +1 to −1 were calculated, in a supercell of 80 atoms whose images lie 9.9 Å apart. There, at one mean-value k-point, away from Γ, VASP relaxed nine defect structures with PBEsol, and then, with r²SCAN, the best at each charge that the defect held. A relaxation stops, often at its first step in the second functional, once it is predicted to gain under 4 meV more in the first or 8 meV in the second, and that gain is counted. One that runs out of steps may have up to 50 meV left. The size correction (after Kumagai and Oba) uses a static permittivity of 10.7 to 12.1 by axis.", "The remaining notes are on the crystal's structure and ground state.", "The gap in r²SCAN is typically 20 to 30% too narrow, by our tests."], "caution": "Some of these results are doubtful; see the notes after them.", "values": {"host_band_gap_eV": 4.62, "stable_charges": [1, 0], "further_charges_may_be_stable": true, "transition_levels": [{"charges": "+1/0", "above_valence_band_eV": 4.58, "below_conduction_band_eV": 0.04, "kind": "shallow donor"}], "formation_energy_with_fermi_level_at_valence_band_top_eV": {"+1": -2.93, "0": 1.65, "-1": 7.01}, "formation_energy_with_fermi_level_in_mid_gap_eV": -0.62, "growth_for_these_energies": {"favours_the_defect": "most", "chemical_potentials_from_elements_at_0_K_eV": {"Tb": -6.15, "Ca": -4.63}, "in_equilibrium_with": ["elemental Ge", "solid GeO₂ from the Materials Project", "solid Tb₂Ge₂O₇ from the Materials Project"]}}, "structure": {"cell": {"a": 5.424, "b": 5.536, "c": 6.882, "alpha": 105.19, "beta": 101.96, "gamma": 106.73}, "sites": [["Ca", "2i", 0.3387, 0.6807, 0.2308], ["Ge", "1a", 0, 0, 0], ["Ge", "1b", 0, 0, 0.5], ["Ge", "2i", 0.3113, 0.6807, 0.7421], ["O", "2i", 0.068, 0.9299, 0.2459], ["O", "2i", 0.0787, 0.6851, 0.8849], ["O", "2i", 0.2597, 0.3571, 0.5812], ["O", "2i", 0.3, 0.8867, 0.589], ["O", "2i", 0.3777, 0.2346, 0.0656]], "relaxed_in": "r²SCAN", "starting_structure": "a measured one from the Crystallography Open Database"}, "ground_state": {"method": "r²SCAN", "program": "our DFT code", "energy_above_hull_meV_per_atom": 0, "magnetic_order": "none"}, "notes_on_the_results": {"notes": ["Aligned by the mean electrostatic potential, HSE06's valence-band top lies 0.84 eV below r²SCAN's, and its conduction-band bottom 0.33 eV above r²SCAN's, whose gap is 3.46 eV with the supercell's settings. Unless it is said below, a deep level stays put while those edges move, so its depth changes by that edge's shift.", "The level (+1/0) is shallow: no deeper state of its electron was found by a search that began in PBEsol, and a hydrogen-like model with a calculated band mass of 0.36 free-electron masses binds it by roughly 0.039 eV. No negative state was found to be stable in the gap (though the crossing (+1/−1) lies only 0.35 eV inside the conduction band).", "At a charge of +1, it has 8 O at 2.27 to 2.70 Å, where Ca had 8 O at 2.29 to 2.85 Å.", "At a charge of −1 it or the atoms near it can rearrange, but the best such structure that was found misses being stable by 0.74 eV where it comes nearest: it has 7 O at 2.29 to 2.64 Å, where Ca had 7 O at 2.29 to 2.52 Å, and one O atom has moved 1.0 Å away from the defect's site.", "The 4f electrons of Tb are held in the core, so any band edge, level or trapping that they would bring is left out. At a charge of −1 each of the search's usual starting structures that settled in PBEsol left the extra electrons in its conduction band, which lies too low, or just below it, in an orbital that reaches far from the defect. In the perfect supercell, the best of nine other k-points puts the lowest empty level 0.70 eV higher than the usual one does. So four distorted starting structures were relaxed again at that k-point, whose total energies can't be set against the usual one's. The lowest structure that kept those electrons localised was relaxed in r²SCAN at the usual k-point, and kept them there too. Their orbital's largest share, 30%, is on one Ge.", "O₂ is taken as no richer than at 1000 K and 1 bar, and all else is at 0 K. With the Fermi level less than 2.93 eV above the valence-band top its energy is below zero, so it would form until it had pushed the Fermi level back.", "A DX centre isn't ruled out, since the search tried only a few distorted starting structures at a charge of −1. Only the nearest neighbours are listed, so longer bonds may be left out. HSE06 often makes so wide a gap too narrow, by a few tenths of an eV or, in the widest, by over 2 eV, so levels may lie further from one edge or both than is given, and one just inside the true gap may be missed. The edges' error also passes into the formation energies of charged states, and of those with a shallow or localised carrier.", "Another form of this crystal is 2 meV per atom lower, so this one may be unstable to a distortion that this supercell can't hold."]}, "run_times": {"this_property": ["Our DFT code, r²SCAN single point (16 atoms, 60 k-points): 7 s on 4 vCPUs (AMD EPYC).", "Our DFT code, HSE06 single point with band energies (16 atoms, 36 k-points, bands at 1 k-point): 27 s on 16 vCPUs (AMD EPYC).", "Our DFT code, r²SCAN single point with band energies (16 atoms, 120 k-points, bands at 4 k-points): 8 s on 16 vCPUs (AMD EPYC).", "Our DFT code, r²SCAN DFPT Γ-point phonons, permittivity and Born charges with their ground state (16 atoms, 60 k-points, 60-point k-mesh for the density and further k-points of its own for the field's response): 38 s on 16 vCPUs (AMD EPYC).", "pydefect, finite-size charge corrections, 16 runs: 2 to 5 s each on 4 vCPUs, summing to 49 s.", "Its runs, timed or not, include those on the perfect crystal, and any on an element, but not those behind its hull of competing phases."]}}